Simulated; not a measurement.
{"formula": "ScAlO3", "space_group": "Pnma", "property": "orbital make-up of the electronic states", "method": {"name": "r²SCAN, with Löwdin's projections of the states", "program": "our DFT code", "known_error": "In our tests on 61 crystals, our DFT code and VASP agreed within 0.05 eV on a centre and 1 point on a share nine times in ten, but another choice of orbitals often changes a share by 10 to 60% of itself, and typically moves a centre by 0.1 eV, or by 0.3 for an early metal's d and 0.7 for a metal's p."}, "notes": ["Our DFT code projects the states on free atoms' orbitals, made orthogonal by Löwdin's method, and our own script averages over energy, so counts and shares are approximate.", "A shell's centre is the mean energy of the middle 80% of its filled states, over all its element's atoms, and its marks are the means around their 10% and 90% points. Its count includes its share of the bonds, so a formally empty shell has one too.", "What a shell has below the lowest energy that is counted, as in the 2s bands of N, O and F, is left out, so its count can be short.", "Energies are from the valence-band top, and states are counted down to −12 eV. A shell may have gaps between its marks, so its centre is a mean and needn't be a level. Weight in a distant band can pull a mark far out, and the centre too.", "The shares of the highest filled and the lowest empty state are means over any states that are degenerate with them. Those within 0.3 eV can differ, since a flatter band nearby can outweigh that state.", "The rest of the states lies in shells that aren't named, such as most elements' outer s, or in no orbital, as between the atoms. Most metals' empty p shells aren't projected on, so their neighbours' counts and shares take in part of that weight.", "The d shell of Sc is wide enough to take in part of the neighbours' states, so its weight in the filled states can be too high.", "The remaining notes are on the crystal's structure and ground state.", "The gap in r²SCAN is typically 20 to 30% too narrow, by our tests."], "values": {"filled_shells": {"Sc 3d": {"electrons_per_atom": 1.2, "centre_eV": -2.58, "lower_mark_eV": -5.0, "upper_mark_eV": -0.8}, "Al 3p": {"electrons_per_atom": 0.7, "centre_eV": -3.88, "lower_mark_eV": -5.3, "upper_mark_eV": -2.0}, "O 2p": {"electrons_per_atom": 5.1, "centre_eV": -2.3, "lower_mark_eV": -4.9, "upper_mark_eV": -0.6}}, "shares_within_0.3_eV_of_the_valence_band_top_percent": {"O 2p": 96, "Sc 3d": 2, "the rest": 1}, "shares_within_0.3_eV_of_the_conduction_band_bottom_percent": {"Sc 3d": 91, "O 2p": 4, "Al 3p": 1, "the rest": 4}, "shares_of_the_highest_filled_state_percent": {"O 2p": 96, "Sc 3d": 2, "the rest": 1}, "shares_of_the_lowest_empty_state_percent": {"Sc 3d": 94, "O 2p": 3, "Al 3p": 1, "the rest": 3}}, "structure": {"cell": {"a": 5.223, "b": 7.211, "c": 4.928}, "sites": [["Sc", "4c", 0.0695, 0.25, 0.4783], ["Al", "4a", 0, 0, 0], ["O", "4c", 0.4555, 0.25, 0.6208], ["O", "8d", 0.1948, 0.5617, 0.6916]], "relaxed_in": "r²SCAN", "starting_structure": "a measured one from the Crystallography Open Database"}, "ground_state": {"method": "r²SCAN", "program": "our DFT code", "energy_above_hull_meV_per_atom": 14, "magnetic_order": "none"}, "run_times": {"this_property": ["Our DFT code, r²SCAN single point with density of states (20 atoms, 100 k-points, 968-point k-mesh for the density of states): 18 s on 16 vCPUs (AMD EPYC)."]}}